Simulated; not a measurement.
{"reaction": "Cd(OiPr)2 → CdH(OiPr) + Me2CO", "what": "β-Hydride elimination from OiPr in diisopropoxocadmium, in the gas", "ligands": {"OiPr": "isopropoxo"}, "about": "Each species is calculated as one uncharged molecule in vacuum, in its lowest form found, whatever its form in a real solid, liquid or vapour. Molecules are chosen to fill series, and some have never been made.", "series": ["β-Hydride elimination from OiPr in M(OiPr)2, in the gas", "β-Hydride elimination from X in CdX2, in the gas"], "method": {"program": "The DFT code, in Gaussian basis sets, with all electrons and scalar relativity (X2C).", "structures": "Shapes, conformers and spins were searched with the learned potential OrbMol-v2. The lowest few of each spin were then relaxed in PBE0-D3(BJ), which also gave the harmonic vibrations. That used x2c-TZVPPall on C and H, and the energies' basis on other atoms.", "energies": "Single points on those structures, each with a search for lower electronic states, in x2c-TZVPPall (quadruple zeta from K on) with added diffuse functions, and with no counterpoise correction. Open shells are unrestricted, and so is a singlet where that lowers it. Each species has the spin that is lowest in ωB97M-V, which is the main method. ωB97M(2) is a double hybrid.", "CCSD(T)": "On restricted Hartree–Fock orbitals, in x2c-TZVPPall, plus MP2's change on going to x2c-QZVPPall with added diffuse functions. Hf to Hg instead have cc-pwCVTZ-PP and cc-pwCVQZ-PP, with core potentials. The valence is correlated, with any shells just under it, and the rest is frozen. It isn't extrapolated to a complete basis.", "thermal_terms": "An ideal gas at 1 bar, of rigid rotors with PBE0-D3(BJ)'s unscaled harmonic vibrations. The entropy of modes under about 100 cm⁻¹ is damped by Grimme's formula. Only one conformer counts, so entropies and free energies of floppy molecules are rough. All the methods share these terms, and the spin–orbit shift.", "charges_and_bond_orders": "Intrinsic charges and spin populations come from the DFT code's own form of intrinsic atomic orbitals, and bond orders are Wiberg–Mayer indices in similar orbitals.", "spin_orbit_coupling": "Its shift is that of self-consistent two-component PBE0, in a triple-zeta basis with spin–orbit core potentials on heavy atoms. A light degenerate radical has its first-order lowering instead, and a free F, Cl or Br atom has its hydride's shift plus that lowering (an atom's from the DFT code's built-in PBE atom)."}, "check_against_measurements": "This kind of step is unchecked, as the check had no such case. On 16 measured enthalpies of reductive elimination (of H2, CH4, SiH4 or a halogen, mostly from groups 13 and 14), ωB97M-V is off by a mean of 11 kJ/mol (3.7%), and passes the marks that were set beforehand.", "check_of_the_search": "Of 139 random reactions that were searched again, with 2.5 times the effort and other random starts, 0 of 263 species and 2 of 32 saddles came out over 4 kJ/mol lower. The largest fall in a barrier was 41 kJ/mol (13%). The reaction enthalpies moved by a mean of 0.1 kJ/mol (0.04%). That leaves out 1 whose repeat hadn't ended.", "products_less_reactants": {"enthalpy_at_298_K_kJ_per_mol": {"ωB97M-V": 36.5, "PBE0-D3(BJ)": 43.0, "r²SCAN-D4": 43.9, "ωB97M(2)": 42.2, "CCSD(T)": 45.2}, "agreement": "The 5 values agree on its sign. They span 9 kJ/mol, or 24% of ωB97M-V's.", "its_parts_kJ_per_mol": {"ωB97M-V electronic energy": 54.4, "spin–orbit shift": -0.1, "PBE0-D3(BJ) zero-point energy": -19.6, "heating to 298 K": 1.8}, "PBE0-D3(BJ)_entropy_at_298_K_J_per_mol_K": 181, "ωB97M-V_Gibbs_energy_at_1_bar_kJ_per_mol": {"298 K": -17, "500 K": -56, "700 K": -95}, "D3(BJ)_dispersion's_part_of_PBE0's_value_kJ_per_mol": 11.1}, "barrier": {"path": "One step, in the reactant's spin, in which a hydrogen moves from the ligand's β carbon to the centre, through a four-membered ring. No other mechanism was searched, and one may be faster.", "no_result": "In 48 tries the learned potential OrbMol-v2 found no saddle point that joins these reactants and products. That doesn't show that there is none."}, "species": [{"species": "Cd(OiPr)2", "name": "diisopropoxocadmium", "formula": "C6H14CdO2", "spin": "singlet", "starts_relaxed": {"by the learned potential": 36, "by DFT, until clearly higher": 3}, "in_PBE0-D3(BJ)": {"bonds_to_the_centre": [{"ligand": "OiPr", "count": 2, "distances_Å": {"Cd–O": 1.969}, "bond_order": 0.48, "relaxed_force_constant_N_per_m": 274, "ligand's_intrinsic_charge_e": -0.67}], "angles_degrees": {"O–Cd–O": [173]}, "centre's_charge_e": {"intrinsic": 1.35, "Bader": 1.16}, "dipole_moment_D": 1.52, "highest_filled_level_eV": -7.17, "orbital_gap_eV": 6.13, "zero_point_energy_kJ_per_mol": 510.4, "entropy_at_298_K_J_per_mol_K": 470, "strongest_harmonic_infrared_bands_[cm⁻¹,km/mol]": [[1004, 120], [1193, 220], [3013, 128], [3097, 171], [3133, 77]], "atoms_Å": "Cd 0.000 0.000 0.000; C 0.705 -3.272 -0.322; C -0.050 -2.551 -1.426; C -1.552 -2.708 -1.261; O 0.328 -1.205 -1.522; H 1.780 -3.133 -0.444; H 0.415 -2.871 0.658; H 0.490 -4.343 -0.314; H 0.235 -3.009 -2.385; H -1.871 -2.297 -0.294; H -2.079 -2.171 -2.051; H -1.856 -3.757 -1.288; C 0.359 0.201 3.338; C 0.426 1.463 2.495; C 1.860 1.815 2.140; O -0.386 1.373 1.357; H -0.677 -0.048 3.568; H 0.803 -0.642 2.792; H 0.909 0.309 4.276; H 0.012 2.290 3.091; H 1.889 2.713 1.521; H 2.470 1.984 3.030; H 2.323 0.994 1.576"}}, {"species": "CdH(OiPr)", "name": "hydrido(isopropoxo)cadmium", "formula": "C3H8CdO", "spin": "singlet", "starts_relaxed": {"by the learned potential": 32, "by DFT, until clearly higher": 2}, "in_PBE0-D3(BJ)": {"bonds_to_the_centre": [{"ligand": "H", "count": 1, "distances_Å": {"Cd–H": 1.644}, "bond_order": 0.67, "relaxed_force_constant_N_per_m": 211, "ligand's_intrinsic_charge_e": -0.42}, {"ligand": "OiPr", "count": 1, "distances_Å": {"Cd–O": 1.973}, "bond_order": 0.38, "relaxed_force_constant_N_per_m": 272, "ligand's_intrinsic_charge_e": -0.73}], "angles_degrees": {"H–Cd–O": [175]}, "centre's_charge_e": {"intrinsic": 1.15, "Bader": 0.88}, "dipole_moment_D": 1.07, "highest_filled_level_eV": -7.04, "orbital_gap_eV": 6.4, "zero_point_energy_kJ_per_mol": 271.3, "entropy_at_298_K_J_per_mol_K": 355, "strongest_harmonic_infrared_bands_[cm⁻¹,km/mol]": [[469, 67], [1196, 136], [1899, 137], [3015, 62], [3098, 85]], "atoms_Å": "Cd 0.000 0.000 0.000; H 1.625 0.156 0.194; C -2.344 -0.780 -2.400; C -2.651 -0.982 -0.925; C -2.376 -2.414 -0.497; O -1.968 -0.061 -0.124; H -2.533 0.255 -2.688; H -1.289 -1.006 -2.600; H -2.948 -1.434 -3.034; H -3.724 -0.787 -0.775; H -1.322 -2.664 -0.672; H -2.981 -3.131 -1.057; H -2.584 -2.538 0.567"}}, {"species": "Me2CO", "name": "acetone", "formula": "C3H6O", "smiles": "CC(C)=O", "spin": "singlet"}], "run_times": ["search over shapes, conformers and spins, with the learned potential OrbMol-v2, 3 runs (10 to 23 atoms): 17 to 105 s each on 4 vCPUs (AMD EPYC, Intel Xeon).", "PBE0-D3(BJ) relaxations and vibrations, in the DFT code (23 atoms): 503 s on 8 vCPUs (AMD EPYC).", "single points in four functionals, with PBE0's charges and bond orders, in the DFT code (23 atoms): 176 s on 8 vCPUs (AMD EPYC).", "PBE0-D3(BJ) relaxations and vibrations, in the DFT code, 2 runs (10 to 13 atoms): 15 to 207 s each on 4 vCPUs (AMD EPYC).", "single points in four functionals, with PBE0's charges and bond orders, in the DFT code, 2 runs (10 to 13 atoms): 29 to 137 s each on 4 vCPUs (AMD EPYC).", "PBE0 single points without and with spin–orbit coupling, in the DFT code (23 atoms): 20 s on 8 vCPUs (AMD EPYC).", "CCSD(T) in a triple-zeta basis, and MP2 in a quadruple-zeta one, in the DFT code (23 atoms): 28 s on one H200.", "PBE0 single points without and with spin–orbit coupling, in the DFT code, 2 runs (10 to 13 atoms): 5 to 10 s each on 4 vCPUs (AMD EPYC).", "CCSD(T) in a triple-zeta basis, and MP2 in a quadruple-zeta one, in the DFT code (13 atoms): 106 s on 16 vCPUs (AMD EPYC).", "CCSD(T) in a triple-zeta basis, and MP2 in a quadruple-zeta one, in the DFT code (10 atoms): 11 s on 8 vCPUs (AMD EPYC).", "search for the saddle point, with the learned potential OrbMol-v2 (23 atoms): 1,032 s on 4 vCPUs (AMD EPYC)."]}